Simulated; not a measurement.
{"material": "amorphous In₀.₉Er₀.₁O₁.₅ on monolayer WS₂", "family": "amorphous insulators on monolayer channels", "design": {"channel": "WS2", "host": "In", "guest": "Er", "share": 0.1, "nitrogen": 0}, "what": "one periodic stack of amorphous In₀.₉Er₀.₁O₁.₅ and monolayer WS₂, with two interfaces", "formula": "Er5In45W12H8O79S24", "method": "A stack is periodic, with one perfect trigonal prismatic sheet of 12 formula units between the two faces of a film of the insulator. The film was melted and quenched alone by the learned potential PET-MAD, with every mass set to 25 u, and four hydrogens on each face, which extra anions balance (two H₂O in an oxide). Restraints kept it within 21 Å, the anions apart, and each hydrogen on an anion near its face. That potential, with D3's dispersion, laid the sheet on the film and set the stack's height. Then r²SCAN+rVV10 relaxed its atoms for up to about eight steps at Γ, and r²SCAN at one other k-point lined up the sheet and the film's middle by the potentials at their atoms. The insulator's edges are medians over 6 cells of the glass alone, which PET-MAD quenched and r²SCAN relaxed. They are from PBE0 with 1/ε∞ of exact exchange, in one snapshot of PET-MAD's zero-point and 300 K vibrations. The sheet is cut from the 2H crystal, as r²SCAN+rVV10 relaxes that. Its edges are the free sheet's in HSE06, each moved as spin–orbit coupling moves r²SCAN's. The code is our DFT code, but for the crystal, the spin–orbit shifts and the glass's ε∞, which are VASP's.", "check_against_measurements": {"summary": "This method failed its check, against 20 barriers for holes by photoemission on MoS₂ and WS₂ of one or more layers. A change of insulator was 1.31 eV off (root mean square), where 0.5 was allowed and predicting no change gives 1.28. The values were 1.0 eV off, and the worst, one each of TiO₂ and ZnO, 2.5 eV. Three changes of channel on silica were 0.95 eV off, against 0.57. Six conduction edges by internal photoemission were from 0.4 eV too low to 1.4 eV too high. These figures are from before hydrogen was tethered to the anions in the melt. The channel's gap, which the barrier for electrons subtracts, is unchecked, as are the density, the permittivity and the bonds.", "properties": {}}, "known_limit": "Where our DFT code holds a lanthanide's 4f shell in the core, it uses pslibrary's PAW files with an added f projector. That projector was set by agreement with VASP, so a repeat in VASP isn't wholly independent.", "caveats": ["The barriers rest on the dipoles of the film's faces, which the potential and the assumed amount of hydrogen set, and the standard errors leave that out. The potential feels no long-range field, and nothing keeps a film unpolarised. So a stack's barriers are for the film's middle, between faces whose own can differ by 2 eV. An insulator that is grown on a sheet may meet it quite differently, and its screening of the sheet's gap isn't included.", "A stack has a gap if r²SCAN gives it over 0.3 eV at its one k-point. The others are averaged in, and the mean is unsound if they are the majority.", "The learned potential treated Er as Y. DFT has Er with its 4f shell in the core, so the edges leave out any 4f levels.", "By our own rule, a cell is partly crystallised if its cations' strongest Bragg peak is over half a perfect crystal's. Glassy ones have 0.15 to 0.4 of it, and some lie between.", "The hybrid's gaps of these glasses can miss those of real films by about 2 eV either way. Silica's is 9.9 eV against a measured 8.9 (Afanas'ev and Stesmans, 2000).", "The quick quench leaves defects in some films, such as molecules of water, or silicon with under four anions."], "this_stack": {"electron_barrier_ev": -0.468, "hole_barrier_ev": 1.089, "r2scan_gap_at_one_k_point_ev": 1.881}, "mean_of_all_stacks": {"electron_barrier_ev": -0.679, "hole_barrier_ev": 1.299, "percent_with_a_gap": 100.0}, "partly_crystallised": false, "strongest_bragg_peak_of_the_cations": 0.227, "closest_pair_across_without_hydrogen": {"atoms": "S–O", "angstrom": 2.77}, "hydrogens_on_no_anion": 0, "oxygens_with_two_or_more_hydrogens": 0, "quench_ps": 15.3, "structure_from_learned_potential": {"lattice_angstrom": [[10.97, 0.0, 0.0], [-5.485, 9.5, 0.0], [0.0, 0.0, 24.68]], "sites_fractional": [["W", 0.1534, 0.6706, 0.0575], ["S", 0.8185, 0.3371, 0.9942], ["S", 0.8202, 0.3382, 0.1207], ["W", 0.3187, 0.0024, 0.0591], ["S", 0.9861, 0.6699, 0.9938], ["S", 0.9863, 0.6711, 0.12], ["W", 0.1518, 0.1691, 0.0577], ["S", 0.819, 0.8363, 0.9929], ["S", 0.8195, 0.8399, 0.1186], ["W", 0.3187, 0.5029, 0.0579], ["S", 0.9869, 0.1711, 0.9931], ["S", 0.9839, 0.1693, 0.1197], ["W", 0.486, 0.8372, 0.0583], ["S", 0.1539, 0.5041, 0.9939], ["S", 0.152, 0.5036, 0.1207], ["W", 0.485, 0.3356, 0.0583], ["S", 0.1544, 0.0037, 0.9944], ["S", 0.15, 0.0021, 0.1215], ["W", 0.6525, 0.6706, 0.057], ["S", 0.319, 0.3357, 0.9957], ["S", 0.3182, 0.3364, 0.1213], ["W", 0.8186, 0.0043, 0.0557], ["S", 0.4855, 0.6712, 0.9948], ["S", 0.486, 0.6687, 0.1207], ["W", 0.6527, 0.1703, 0.058], ["S", 0.3204, 0.8378, 0.9948], ["S", 0.3194, 0.8357, 0.122], ["W", 0.8195, 0.504, 0.0575], ["S", 0.4847, 0.1679, 0.9964], ["S", 0.4869, 0.1707, 0.1221], ["W", 0.9862, 0.8372, 0.0568], ["S", 0.6514, 0.5024, 0.9944], ["S", 0.6521, 0.504, 0.1203], ["W", 0.9861, 0.3374, 0.0569], ["S", 0.6501, 0.0032, 0.9937], ["S", 0.6545, 0.0048, 0.1203], ["O", 0.4745, 0.3007, 0.8991], ["O", 0.0704, 0.62, 0.7957], ["In", 0.0096, 0.4616, 0.7354], ["O", 0.5293, 0.9917, 0.3619], ["O", 0.9498, 0.8485, 0.6245], ["In", 0.5984, 0.1607, 0.5079], ["O", 0.1533, 0.1725, 0.8226], ["O", 0.5327, 0.0332, 0.2509], ["In", 0.1232, 0.8286, 0.6661], ["In", 0.0763, 0.0266, 0.4707], ["In", 0.4483, 0.0876, 0.7058], ["In", 0.389, 0.192, 0.5969], ["In", 0.5572, 0.871, 0.2967], ["O", 0.2195, 0.4963, 0.733], ["Er", 0.4009, 0.2091, 0.4312], ["In", 0.9489, 0.1547, 0.8308], ["O", 0.2731, 0.0391, 0.6548], ["In", 0.7353, 0.1061, 0.3982], ["In", 0.5765, 0.5172, 0.5575], ["In", 0.0441, 0.7644, 0.4124], ["O", 0.2967, 0.8382, 0.7108], ["O", 0.8112, 0.2457, 0.3229], ["O", 0.0229, 0.6073, 0.255], ["In", 0.7698, 0.082, 0.7216], ["O", 0.7641, 0.9832, 0.3296], ["In", 0.5561, 0.4817, 0.7258], ["O", 0.6846, 0.4023, 0.299], ["In", 0.8829, 0.6441, 0.7881], ["O", 0.3866, 0.7667, 0.8096], ["O", 0.8131, 0.0064, 0.6425], ["In", 0.9113, 0.6998, 0.5572], ["O", 0.7792, 0.7144, 0.8436], ["In", 0.2599, 0.9022, 0.5388], ["In", 0.7451, 0.388, 0.6535], ["In", 0.5987, 0.5072, 0.8555], ["O", 0.4194, 0.5139, 0.8888], ["O", 0.8805, 0.2622, 0.7736], ["O", 0.4105, 0.2088, 0.3364], ["O", 0.3628, 0.6967, 0.2796], ["O", 0.9182, 0.0052, 0.5251], ["Er", 0.0397, 0.4875, 0.5707], ["Er", 0.1328, 0.3737, 0.4052], ["O", 0.1784, 0.0071, 0.4008], ["O", 0.816, 0.6914, 0.2078], ["Er", 0.2942, 0.5382, 0.8227], ["O", 0.7315, 0.6409, 0.496], ["O", 0.0903, 0.4117, 0.4902], ["O", 0.3544, 0.4784, 0.3677], ["O", 0.525, 0.3049, 0.6708], ["O", 0.1994, 0.0709, 0.5493], ["O", 0.7365, 0.5623, 0.6144], ["O", 0.6411, 0.7499, 0.5712], ["O", 0.063, 0.824, 0.494], ["O", 0.6359, 0.1799, 0.8796], ["O", 0.6336, 0.8637, 0.7248], ["In", 0.2584, 0.466, 0.2879], ["O", 0.209, 0.91, 0.2738], ["O", 0.4684, 0.0565, 0.5759], ["O", 0.3367, 0.9715, 0.8588], ["O", 0.952, 0.7304, 0.3316], ["In", 0.9972, 0.7986, 0.2486], ["In", 0.9441, 0.1616, 0.2946], ["O", 0.5203, 0.3422, 0.7911], ["In", 0.7476, 0.4649, 0.4592], ["O", 0.4857, 0.8406, 0.6308], ["Er", 0.4151, 0.7252, 0.7093], ["O", 0.7467, 0.6812, 0.7268], ["O", 0.6844, 0.0246, 0.4821], ["O", 0.636, 0.6736, 0.3192], ["In", 0.8307, 0.8342, 0.3454], ["O", 0.3965, 0.0272, 0.4686], ["In", 0.5004, 0.5821, 0.4277], ["In", 0.5234, 0.4397, 0.3267], ["O", 0.7742, 0.2245, 0.5615], ["In", 0.206, 0.7272, 0.3102], ["O", 0.8872, 0.8676, 0.4252], ["O", 0.6609, 0.2494, 0.4281], ["O", 0.297, 0.0662, 0.7639], ["O", 0.571, 0.7898, 0.4274], ["In", 0.7102, 0.8106, 0.792], ["O", 0.1035, 0.4923, 0.3342], ["In", 0.3418, 0.1666, 0.8382], ["O", 0.3706, 0.3688, 0.5918], ["In", 0.2385, 0.364, 0.529], ["O", 0.5017, 0.5906, 0.7891], ["O", 0.58, 0.091, 0.7708], ["O", 0.1135, 0.7288, 0.5927], ["O", 0.569, 0.4427, 0.4108], ["O", 0.2294, 0.7602, 0.3918], ["O", 0.778, 0.4764, 0.8487], ["O", 0.4263, 0.5478, 0.5067], ["O", 0.6655, 0.1621, 0.6716], ["O", 0.6313, 0.8324, 0.2217], ["O", 0.0654, 0.3316, 0.2371], ["O", 0.3341, 0.7694, 0.5096], ["In", 0.649, 0.0332, 0.6066], ["O", 0.9169, 0.542, 0.4071], ["In", 0.7337, 0.8436, 0.4884], ["In", 0.6221, 0.6371, 0.2332], ["O", 0.9858, 0.9809, 0.2819], ["O", 0.0464, 0.8352, 0.7464], ["In", 0.1107, 0.0638, 0.7441], ["O", 0.2501, 0.5387, 0.6012], ["O", 0.1431, 0.2445, 0.329], ["O", 0.0562, 0.2601, 0.5769], ["O", 0.8002, 0.4555, 0.7363], ["In", 0.2593, 0.4037, 0.6591], ["O", 0.7297, 0.9818, 0.8453], ["O", 0.4743, 0.5702, 0.6721], ["In", 0.9077, 0.1929, 0.5086], ["O", 0.9042, 0.0158, 0.7627], ["O", 0.1307, 0.1924, 0.6779], ["In", 0.5309, 0.9714, 0.8437], ["In", 0.7316, 0.7766, 0.6538], ["In", 0.0226, 0.0657, 0.6071], ["O", 0.0736, 0.3672, 0.862], ["O", 0.4321, 0.4592, 0.2521], ["In", 0.4191, 0.8614, 0.4339], ["In", 0.2289, 0.8379, 0.7916], ["O", 0.9387, 0.1789, 0.4233], ["O", 0.5367, 0.3212, 0.5161], ["In", 0.1904, 0.0721, 0.3206], ["In", 0.5863, 0.1848, 0.3121], ["In", 0.7011, 0.3002, 0.8005], ["O", 0.8793, 0.5075, 0.5269], ["In", 0.4267, 0.7041, 0.5658], ["O", 0.9581, 0.4431, 0.6534], ["O", 0.2286, 0.2531, 0.4571], ["In", 0.8925, 0.4749, 0.3269], ["H", 0.036, 0.553, 0.2271], ["H", 0.0794, 0.2989, 0.2026], ["H", 0.4348, 0.9955, 0.2406], ["H", 0.7254, 0.8996, 0.2103], ["H", 0.7129, 0.2035, 0.9041], ["H", 0.3796, 0.4474, 0.9182], ["H", 0.5392, 0.2635, 0.9018], ["H", 0.0145, 0.4089, 0.8662]]}, "structure_after_r2scan": {"lattice_angstrom": [[10.97, 0.0, 0.0], [-5.485, 9.5, 0.0], [0.0, 0.0, 24.68]], "sites_fractional": [["W", 0.1333, 0.6715, 0.058], ["S", 0.7986, 0.3378, 0.9952], ["S", 0.8009, 0.3391, 0.1225], ["W", 0.2992, 0.0037, 0.0596], ["S", 0.9659, 0.6704, 0.9941], ["S", 0.9676, 0.6727, 0.1211], ["W", 0.1322, 0.1702, 0.0582], ["S", 0.7987, 0.8372, 0.9934], ["S", 0.801, 0.8403, 0.1201], ["W", 0.2992, 0.5042, 0.0585], ["S", 0.9665, 0.1718, 0.994], ["S", 0.9645, 0.1698, 0.1209], ["W", 0.466, 0.8381, 0.0595], ["S", 0.1336, 0.5049, 0.9944], ["S", 0.1326, 0.5051, 0.1218], ["W", 0.4657, 0.337, 0.0593], ["S", 0.1348, 0.0048, 0.9946], ["S", 0.1306, 0.0031, 0.1223], ["W", 0.6329, 0.672, 0.0581], ["S", 0.2998, 0.3367, 0.9956], ["S", 0.2978, 0.3368, 0.1224], ["W", 0.7984, 0.0042, 0.057], ["S", 0.4657, 0.6729, 0.9954], ["S", 0.4654, 0.6696, 0.1223], ["W", 0.6328, 0.1711, 0.0595], ["S", 0.3006, 0.8391, 0.9953], ["S", 0.2985, 0.8365, 0.123], ["W", 0.8, 0.5054, 0.0587], ["S", 0.4654, 0.1691, 0.9969], ["S", 0.4661, 0.1709, 0.1235], ["W", 0.966, 0.8378, 0.0574], ["S", 0.6321, 0.5039, 0.9953], ["S", 0.6327, 0.5053, 0.1221], ["W", 0.9663, 0.3384, 0.0581], ["S", 0.6302, 0.0043, 0.9948], ["S", 0.6343, 0.0049, 0.1222], ["O", 0.4807, 0.3028, 0.8979], ["O", 0.0773, 0.6198, 0.7948], ["In", 0.0184, 0.4636, 0.7337], ["O", 0.5337, 0.9903, 0.3629], ["O", 0.9559, 0.8489, 0.6243], ["In", 0.6015, 0.1605, 0.5074], ["O", 0.1605, 0.1683, 0.8213], ["O", 0.5254, 0.029, 0.2528], ["In", 0.1294, 0.8262, 0.6653], ["In", 0.0799, 0.028, 0.4708], ["In", 0.4548, 0.0853, 0.7039], ["In", 0.3943, 0.1928, 0.5962], ["In", 0.5582, 0.87, 0.2971], ["O", 0.2294, 0.5002, 0.732], ["Er", 0.4026, 0.208, 0.4313], ["In", 0.9604, 0.1576, 0.828], ["O", 0.2779, 0.0367, 0.6535], ["In", 0.7405, 0.1041, 0.3984], ["In", 0.5803, 0.5178, 0.5582], ["In", 0.0477, 0.7649, 0.4132], ["O", 0.3032, 0.8352, 0.7097], ["O", 0.8141, 0.2424, 0.323], ["O", 0.0219, 0.6021, 0.2568], ["In", 0.777, 0.0831, 0.7205], ["O", 0.7665, 0.9809, 0.3297], ["In", 0.5635, 0.4826, 0.7236], ["O", 0.6873, 0.3998, 0.3001], ["In", 0.8901, 0.6442, 0.787], ["O", 0.3953, 0.7667, 0.8073], ["O", 0.8198, 0.0081, 0.6419], ["In", 0.9161, 0.6984, 0.5571], ["O", 0.7844, 0.714, 0.8428], ["In", 0.2642, 0.9027, 0.5384], ["In", 0.7519, 0.3861, 0.6515], ["In", 0.6045, 0.507, 0.8535], ["O", 0.4267, 0.5175, 0.8869], ["O", 0.8895, 0.2636, 0.7717], ["O", 0.4127, 0.2067, 0.3384], ["O", 0.3647, 0.6934, 0.2805], ["O", 0.9225, 0.0071, 0.5254], ["Er", 0.047, 0.4891, 0.5701], ["Er", 0.1382, 0.3698, 0.4059], ["O", 0.1834, 0.0084, 0.4016], ["O", 0.8181, 0.6909, 0.2083], ["Er", 0.306, 0.5428, 0.8201], ["O", 0.735, 0.6398, 0.4961], ["O", 0.0948, 0.4121, 0.4898], ["O", 0.3573, 0.4764, 0.369], ["O", 0.5312, 0.3047, 0.6694], ["O", 0.2039, 0.0733, 0.549], ["O", 0.742, 0.561, 0.614], ["O", 0.6474, 0.752, 0.5712], ["O", 0.0671, 0.8254, 0.4946], ["O", 0.6415, 0.1803, 0.8779], ["O", 0.6402, 0.8648, 0.7245], ["In", 0.2615, 0.4636, 0.2897], ["O", 0.212, 0.9074, 0.2737], ["O", 0.4723, 0.055, 0.5757], ["O", 0.346, 0.9713, 0.8574], ["O", 0.9569, 0.7339, 0.3326], ["In", 0.9992, 0.7963, 0.2497], ["In", 0.9483, 0.1598, 0.2954], ["O", 0.5281, 0.3427, 0.7894], ["In", 0.7501, 0.4629, 0.4598], ["O", 0.4924, 0.8409, 0.6315], ["Er", 0.4243, 0.7269, 0.709], ["O", 0.7536, 0.6819, 0.7259], ["O", 0.6876, 0.0236, 0.4825], ["O", 0.639, 0.6702, 0.3202], ["In", 0.8331, 0.8334, 0.3462], ["O", 0.4001, 0.0285, 0.4682], ["In", 0.5052, 0.581, 0.4285], ["In", 0.526, 0.4367, 0.3278], ["O", 0.7773, 0.2254, 0.5611], ["In", 0.2065, 0.7227, 0.3111], ["O", 0.8902, 0.868, 0.426], ["O", 0.666, 0.2483, 0.4276], ["O", 0.3056, 0.0654, 0.7625], ["O", 0.5757, 0.7891, 0.4276], ["In", 0.7201, 0.8134, 0.7909], ["O", 0.1069, 0.4892, 0.3368], ["In", 0.3511, 0.1666, 0.8365], ["O", 0.3752, 0.3691, 0.5921], ["In", 0.2431, 0.3645, 0.5291], ["O", 0.5065, 0.5894, 0.7863], ["O", 0.5884, 0.091, 0.7691], ["O", 0.1179, 0.726, 0.5918], ["O", 0.5702, 0.4383, 0.412], ["O", 0.2339, 0.7634, 0.3921], ["O", 0.7847, 0.4768, 0.847], ["O", 0.431, 0.5489, 0.5074], ["O", 0.672, 0.1623, 0.6703], ["O", 0.6358, 0.8323, 0.2227], ["O", 0.0697, 0.3315, 0.2386], ["O", 0.3398, 0.7706, 0.5097], ["In", 0.6547, 0.0325, 0.6055], ["O", 0.9184, 0.5431, 0.4074], ["In", 0.7383, 0.8438, 0.489], ["In", 0.6238, 0.6348, 0.2344], ["O", 0.9896, 0.9811, 0.2815], ["O", 0.0532, 0.8339, 0.7454], ["In", 0.1188, 0.0619, 0.7426], ["O", 0.2544, 0.539, 0.6002], ["O", 0.1459, 0.2425, 0.3309], ["O", 0.0606, 0.262, 0.5772], ["O", 0.8091, 0.4562, 0.7343], ["In", 0.2655, 0.4064, 0.6587], ["O", 0.7408, 0.9858, 0.844], ["O", 0.4826, 0.5745, 0.6702], ["In", 0.9125, 0.195, 0.5089], ["O", 0.9123, 0.0157, 0.7605], ["O", 0.1397, 0.1939, 0.6773], ["In", 0.5405, 0.9722, 0.8417], ["In", 0.7378, 0.7789, 0.6536], ["In", 0.0287, 0.0667, 0.6067], ["O", 0.0881, 0.3721, 0.8576], ["O", 0.4345, 0.4562, 0.2529], ["In", 0.4238, 0.8619, 0.4341], ["In", 0.2368, 0.8369, 0.7906], ["O", 0.9439, 0.1774, 0.4237], ["O", 0.5387, 0.3194, 0.5163], ["In", 0.1931, 0.0699, 0.3213], ["In", 0.5882, 0.1828, 0.3138], ["In", 0.7084, 0.3009, 0.7985], ["O", 0.8859, 0.5069, 0.5265], ["In", 0.4317, 0.7051, 0.5663], ["O", 0.9655, 0.4423, 0.6515], ["O", 0.235, 0.2547, 0.4567], ["In", 0.8948, 0.469, 0.3287], ["H", 0.0346, 0.5458, 0.2296], ["H", 0.0862, 0.3003, 0.2042], ["H", 0.4246, 0.9898, 0.2469], ["H", 0.7344, 0.8969, 0.2156], ["H", 0.7209, 0.2067, 0.9015], ["H", 0.3819, 0.4463, 0.9146], ["H", 0.5456, 0.2658, 0.9011], ["H", 0.0307, 0.4162, 0.8607]]}, "definitions": "The barrier for holes is the channel's valence edge less the insulator's, and that for electrons is the insulator's conduction edge less the channel's. By our own rule, the glass's valence edge passes over one filled level for every 20 anions, which in oxides usually puts it 0.2 to 0.7 eV under the highest, and with nitrogen can put it further. Its conduction edge passes over up to as many empty levels that are spread over fewer than ten atoms.", "run_times": ["r²SCAN and HSE06 on the channel in our DFT code, 2 runs (3 to 12 atoms): 22 to 28 s each on 16 vCPUs (AMD EPYC, Intel Xeon).", "melt, quench and vibrations of the glass with PET-MAD, 6 runs (115 atoms): 1,859 to 2,438 s each on 4 vCPUs (AMD EPYC).", "r²SCAN relaxation of the glass in our DFT code, 6 runs (115 atoms): 182 to 419 s each on 16 vCPUs (AMD EPYC).", "levels of the glass in our DFT code, once with HSE06 and twice with dielectric-dependent PBE0, 6 runs (115 atoms): 327 to 996 s each on 16 vCPUs (AMD EPYC, Intel Xeon).", "melt and quench of the film with PET-MAD, 16 runs (137 atoms): 881 to 2,602 s each on 4 vCPUs (AMD EPYC, Intel Xeon).", "relaxation of the sheet on the film with PET-MAD and D3, 16 runs (173 atoms): 223 to 581 s each on 4 vCPUs (AMD EPYC, Intel Xeon).", "r²SCAN+rVV10 relaxation of the stack in our DFT code, 16 runs (173 atoms): 62 to 186 s each on 16 vCPUs (AMD EPYC, Intel Xeon)."]}